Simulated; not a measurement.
{"series": "Ions by the loss of chd from Ir(chd)X, in the gas", "what_changes": "the ligand X", "about": "These values are gathered from the members' own records, and the series may have further members that aren't given here. A pair of members is compared in the methods that have both. The methods disagree on it if two put it in opposite orders, each by more than any stated margin, and it's otherwise too close to tell if one is within that margin. Signs are counted likewise. A percentage is null where the mean size is within the margin. Agreement between methods doesn't show that they're right.", "quantities": [{"quantity": "the threshold at 0 K of dissociative ionisation, in eV", "methods_and_checks": ["A threshold is the least energy that an electron has to bring for the parts at rest, with no barrier or resonance calculated, and a negative one means that the step gives out energy. Single points in PySCF, in a triple-zeta basis with diffuse functions (quadruple zeta for CCSD(T)), on ωB97X-D3(BJ) structures, with a shared spin–orbit shift and, unless the value is vertical, zero-point energy. A member may never have been made. Each ion has the lowest form that any start reached. Other isomers weren't searched for, and may lie lower. The check that follows covers only the members that are marked as within it. On 16 measured thresholds of dissociative ionisation (of halomethanes, three hydrides and three carbonyls), ωB97M-V is off by a mean of 0.25 eV (2.1%), which passes the limit of 3% that was set beforehand, as do its trends."], "members": [{"member": "e⁻ + IrCp(chd) → IrCp⁺ + chd + 2 e⁻ (X = Cp)", "ωB97M-V": 11.15, "PBE0-D3(BJ)": 11.35, "r²SCAN-D4": 11.42, "B2GP-PLYP-D3(BJ)": 11.55}, {"member": "e⁻ + Ir(MeCp)(chd) → Ir(MeCp)⁺ + chd + 2 e⁻ (X = MeCp, methylcyclopentadienyl)", "ωB97M-V": 11.01, "PBE0-D3(BJ)": 11.17, "r²SCAN-D4": 11.21, "B2GP-PLYP-D3(BJ)": 11.38}, {"member": "e⁻ + IrH(chd) → IrH⁺ + chd + 2 e⁻ (X = H)", "note": "CCSD(T) is unsure, since its triples move it by 0.70 eV for this value.", "ωB97M-V": 11.68, "PBE0-D3(BJ)": 11.92, "r²SCAN-D4": 12.08, "B2GP-PLYP-D3(BJ)": 12.18, "CCSD(T)": 11.89}, {"member": "e⁻ + Ir(acac)(chd) → Ir(acac)⁺ + chd + 2 e⁻ (X = acac, acetylacetonato)", "ωB97M-V": 10.96, "PBE0-D3(BJ)": 11.14, "r²SCAN-D4": 11.23, "B2GP-PLYP-D3(BJ)": 11.55}], "agreement": {"margin": 0.05, "all methods": {"on_each_member's_sign": {"agree": 4, "disagree": 0}, "on_each_pair's_order": {"agree": 4, "disagree": 0, "too_close_to_tell": 2}}, "PBE0-D3(BJ) against ωB97M-V": {"on_each_member's_sign": {"agree": 4, "disagree": 0}, "on_each_pair's_order": {"agree": 5, "disagree": 0, "too_close_to_tell": 1}, "mean_difference": 0.195, "mean_absolute_difference_as_percent_of_the_mean_size": 1.7, "mean_absolute_difference_in_changes_between_members_as_percent_of_their_mean_size": 11.3}, "r²SCAN-D4 against ωB97M-V": {"on_each_member's_sign": {"agree": 4, "disagree": 0}, "on_each_pair's_order": {"agree": 5, "disagree": 0, "too_close_to_tell": 1}, "mean_difference": 0.285, "mean_absolute_difference_as_percent_of_the_mean_size": 2.5, "mean_absolute_difference_in_changes_between_members_as_percent_of_their_mean_size": 26.1}, "B2GP-PLYP-D3(BJ) against ωB97M-V": {"on_each_member's_sign": {"agree": 4, "disagree": 0}, "on_each_pair's_order": {"agree": 4, "disagree": 0, "too_close_to_tell": 2}, "mean_difference": 0.465, "mean_absolute_difference_as_percent_of_the_mean_size": 4.2, "mean_absolute_difference_in_changes_between_members_as_percent_of_their_mean_size": 33.0}}}, {"quantity": "the threshold at 0 K of dissociative attachment, with the electron on what remains, in eV", "methods_and_checks": ["A threshold is the least energy that an electron has to bring for the parts at rest, with no barrier or resonance calculated, and a negative one means that the step gives out energy. Single points in PySCF, in a triple-zeta basis with diffuse functions (quadruple zeta for CCSD(T)), on ωB97X-D3(BJ) structures, with a shared spin–orbit shift and, unless the value is vertical, zero-point energy. A member may never have been made. Each ion has the lowest form that any start reached. Other isomers weren't searched for, and may lie lower. Thresholds of attachment aren't checked against measurements."], "members": [{"member": "e⁻ + IrCp(chd) → IrCp⁻ + chd (X = Cp)", "ωB97M-V": 3.67, "PBE0-D3(BJ)": 3.8, "r²SCAN-D4": 3.62, "B2GP-PLYP-D3(BJ)": 4.07}, {"member": "e⁻ + Ir(MeCp)(chd) → Ir(MeCp)⁻ + chd (X = MeCp, methylcyclopentadienyl)", "ωB97M-V": 3.75, "PBE0-D3(BJ)": 3.87, "r²SCAN-D4": 3.67, "B2GP-PLYP-D3(BJ)": 4.15}, {"member": "e⁻ + IrH(chd) → IrH⁻ + chd (X = H)", "note": "In the reference determinant of B2GP-PLYP-D3(BJ), IrH⁻ is a mixture of spins (⟨S²⟩ is 1.06, against 0.75 for a pure doublet), which makes B2GP-PLYP-D3(BJ) less sure.", "ωB97M-V": 1.73, "PBE0-D3(BJ)": 1.91, "r²SCAN-D4": 1.95, "B2GP-PLYP-D3(BJ)": 2.18, "CCSD(T)": 1.74}, {"member": "e⁻ + Ir(acac)(chd) → Ir(acac)⁻ + chd (X = acac, acetylacetonato)", "note": "The doublet of Ir(acac)⁻ lies too close to its quartet to be sure of its spin.", "ωB97M-V": 3.49, "PBE0-D3(BJ)": 3.7, "r²SCAN-D4": 3.64, "B2GP-PLYP-D3(BJ)": 3.98}], "agreement": {"margin": 0.05, "all methods": {"on_each_member's_sign": {"agree": 4, "disagree": 0}, "on_each_pair's_order": {"agree": 3, "disagree": 0, "too_close_to_tell": 3}}, "PBE0-D3(BJ) against ωB97M-V": {"on_each_member's_sign": {"agree": 4, "disagree": 0}, "on_each_pair's_order": {"agree": 6, "disagree": 0}, "mean_difference": 0.16, "mean_absolute_difference_as_percent_of_the_mean_size": 5.1, "mean_absolute_difference_in_changes_between_members_as_percent_of_their_mean_size": 5.1}, "r²SCAN-D4 against ωB97M-V": {"on_each_member's_sign": {"agree": 4, "disagree": 0}, "on_each_pair's_order": {"agree": 3, "disagree": 0, "too_close_to_tell": 3}, "mean_difference": 0.06, "mean_absolute_difference_as_percent_of_the_mean_size": 4.0, "mean_absolute_difference_in_changes_between_members_as_percent_of_their_mean_size": 17.6}, "B2GP-PLYP-D3(BJ) against ωB97M-V": {"on_each_member's_sign": {"agree": 4, "disagree": 0}, "on_each_pair's_order": {"agree": 6, "disagree": 0}, "mean_difference": 0.435, "mean_absolute_difference_as_percent_of_the_mean_size": 13.8, "mean_absolute_difference_in_changes_between_members_as_percent_of_their_mean_size": 5.1}}}]}